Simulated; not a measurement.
{"property": "binding energies and charge levels of a defect pair", "host": "germanium", "formula": "Ge", "space_group": "Fd-3m", "defect": "P on a site of Ge next to an interstitial O", "symbol": "P_Ge–O_i", "method": "The defects' values and the gaps are calculated by DFT, and not measured. The main ones are the hybrid HSE06's, with r²SCAN's beside them where those were obtained. The program is the DFT code, a plane-wave PAW code, at 420 eV, with one mean-value k-point in each supercell. In every functional the cell is held at r²SCAN's lattice, and the host's sites and the distances between them are r²SCAN's. At each charge r²SCAN relaxed many starts in the small cell (sites, bonds made or broken, spins and random moves), and the best of those in the main cell. HSE06 then relaxed the best few at the charges that might be stable, with further starts where a carrier might settle on one atom. In the main cell the lowest states' energies add r²SCAN's change from that k-point to a 2×2×2 mesh. Charged cells have Kumagai and Oba's correction (Phys. Rev. B 89, 195205), by our own code, with the static permittivity. Band edges are the perfect crystal's in the same functional, a hybrid's from a coarse mesh plus r²SCAN's change to a fine one, and they aren't shifted to the measured gap. As a check of the size, r²SCAN's lowest structures were relaxed again in the large cell. There is no spin–orbit coupling, dispersion term or vibrational energy. Each run's spin is collinear and fixed. Open shells with no net spin were tried only on dangling bonds in a covalent crystal, or where some moments had turned over by themselves. Holes on separate anions were mostly tried only with parallel spins, so their net spin is undecided.", "known_error": "Against 60 measured levels of pairs, most of them in Si and none a deep one in an oxide, this method's HSE06 missed by 0.09 eV on average and by at most 0.42, so close levels or spins may be in the wrong order, and 14 of the 60 came out metastable or at or beyond a band's edge. Against 18 measured binding energies HSE06 missed by 0.21 eV on average and by at most 0.74, nearly always binding too strongly. Other functionals' values weren't checked against measurements. Levels in wide-gap oxides and nitrides are probably less sure, since they move with the share of exact exchange. The large cell moved about 95% of r²SCAN's levels and bindings by 0.09 eV or less, though it tends to move a layered host's further. Searching 61 defects again, with three times the random moves, found a lower state in HSE06 for 5 of them, by 0.2 to 0.5 eV, and at 7 of 183 stable charges.", "definitions": "The two parts are nearest neighbours of their kinds of site, and an interstitial lies beside its partner or on an atom beside it. A binding energy is the separate parts' energy less the pair's, so it's positive where they attract. At a fixed charge the parts share it in the cheapest way that their counted states allow, which may leave a hole (h⁺) or an electron (e⁻) to the crystal. At a given Fermi level each has its own stable charge, and electrons come and go at that level. A neutral defect is the lowest of its neutral state and its charged ones with their carriers given to the crystal, at the band's edge or self-trapped. Each charge has the lowest sites, shape and spin that were found for it, so a level may join states on unlike sites. Levels are thermodynamic. Stable charges, structures and unlabelled values are HSE06's. A level at or just beyond an edge is of a localised state, and may lie inside the real gap, above all where HSE06's is too narrow. Another functional's values are for the same charges, from its own valence band, and may lie outside its own gap. They're left out where no such state was obtained in it, or its lowest isn't counted. A state isn't counted if a carrier has over 30% of its weight spread on the far half of the atoms, so shallow, hydrogen-like levels are missing, and such a donor or acceptor shows as charged across the gap. Nor is one in which the host breaks down at an extreme charge, by joining its anions with more holes than the parts bring or by further atoms leaving their sites, though most that have a milder charge's shape do count, as do most pairs with v_O at +2. Such states weren't searched in full. A state's energy is its cell's less the perfect cell's, with its electrons exchanged at the valence band's top and no reservoir for its atoms. Its nearest atoms are in Å from its middle. An atom's moment is the spin in its share of the cell, which can be a neighbour's dangling bond's. A small v is a vacancy.", "notes_with_values_in_HSE06_unless_they_name_another_method": [], "band_gap_eV": {"HSE06": 0.75, "r2SCAN": 0.35}, "binding_energies": {"at_fixed_charge": [{"reaction": "P_Ge(+1) + O_i(0) → P_Ge–O_i(+1)", "binding_eV": {"HSE06": 0.53, "r2SCAN": 0.48, "r2SCAN_in_the_large_cell": 0.47}}], "by_fermi_level_in_HSE06": [{"fermi_level": "the valence band's top", "reaction": "P_Ge(+1) + O_i(0) → P_Ge–O_i(+1)", "binding_eV": {"HSE06": 0.53}}, {"fermi_level": "mid-gap", "reaction": "P_Ge(+1) + O_i(0) → P_Ge–O_i(+1)", "binding_eV": {"HSE06": 0.53}}, {"fermi_level": "the conduction band's bottom", "reaction": "P_Ge(+1) + O_i(0) → P_Ge–O_i(+1)", "binding_eV": {"HSE06": 0.53}}], "between_neutral_defects_in_HSE06": {"binding_eV": {"HSE06": 0.53}, "with_their_carriers_in_the_crystal": ["P_Ge–O_i(+1)", "P_Ge(+1)"]}}, "stable_charges_in_HSE06": [1], "charge_transition_levels": [], "parts_alone": {"P_Ge": {"stable_charges_in_HSE06": [1], "charge_transition_levels": []}, "O_i": {"stable_charges_in_HSE06": [0], "charge_transition_levels": []}}, "states": [{"method": "HSE06, with r²SCAN's change to the finer mesh in its energy", "charge": 1, "stable_for_fermi_levels_eV": [0.0, 0.75], "net_spin_μB": 0, "structure": "One O lies between the sites, with 1 P at 1.56 Å and 1 Ge at 1.83 Å. One P lies 0.39 Å from a 4-fold site of Ge, with 1 O at 1.56 Å and 3 Ge at 2.38 to 2.40 Å. Those two atoms are 1.56 Å apart.", "energy_eV": {"HSE06": 2973.417}, "of_which_Kumagai_Oba_correction_eV": 0.074, "nearest_atoms": ["O 0.58 0.35 0.39", "P -0.58 -0.35 -0.39", "Ge 1.28 1.59 1.53", "Ge 0.93 -1.64 -1.71", "Ge -1.88 -1.56 1.20", "Ge -1.86 1.27 -1.61", "Ge 2.54 -0.06 2.80", "Ge 2.53 2.86 -0.13"], "next_state_found": {"method": "HSE06, with r²SCAN's change to the finer mesh in its energy", "higher_by_eV": {"HSE06": 0.29}, "net_spin_μB": 0, "structure": "One O lies between the sites, with 2 Ge at 1.75 to 1.78 Å. One P lies on a 4-fold site of Ge, with 4 Ge at 2.37 to 2.43 Å and 1 O at 2.84 Å. Those two atoms are 2.84 Å apart. Of the host's other atoms, these have drawn apart: Ge–Ge from 2.46 to 3.32 Å."}}, {"method": "HSE06, with r²SCAN's change to the finer mesh in its energy", "charge": -1, "stable_for_fermi_levels_eV": null, "net_spin_μB": 0, "structure": "One O lies between the sites, with 1 P at 1.57 Å and 9 Ge at 2.48 to 2.95 Å. One P lies 0.74 Å from a 4-fold site of Ge, with 1 O at 1.57 Å and 4 Ge at 2.39 to 2.86 Å. Those two atoms are 1.57 Å apart.", "energy_eV": {"HSE06": 2975.396}, "of_which_Kumagai_Oba_correction_eV": 0.061}], "search": {"charges_tried": [-1, 0, 1, 2, 3], "r2SCAN_relaxations_in_the_small_cell": 274, "r2SCAN_relaxations_in_the_main_cell": 14, "HSE06_relaxations": 5}, "host_crystal": {"lattice": "relaxed in r²SCAN", "primitive_cell_Å": ["0.0000 2.8377 -2.8377", "-2.8373 -2.8377 0.0000", "0.0000 2.8377 2.8377"], "atoms_Å": ["Ge -2.1280 0.7094 -2.1283", "Ge -0.7093 2.1283 2.1283"], "static_permittivity_in_r2SCAN_xx_yy_zz": [17.6, 17.6, 17.6], "supercells": {"small": {"atoms": 64, "nearest_image_Å": 11.3}, "main": {"atoms": 216, "nearest_image_Å": 17.0, "matrix": [[3, 6, 3], [3, 0, 3], [3, 0, -3]], "k_point": [0.23, -0.23, -0.25]}, "large": {"atoms": 440, "nearest_image_Å": 23.7}}}, "run_times": ["search of many r²SCAN relaxations, four at a time, in the small cell, 10 runs (64 to 65 atoms): 1,167 to 2,868 s each on 16 vCPUs (AMD EPYC, Intel Xeon).", "r²SCAN relaxation, in the main cell: 79 s on 32 vCPUs (AMD EPYC).", "r²SCAN relaxation, in the main cell, 14 runs: 7 to 14 s each on one H100.", "HSE06 band edges, in the primitive cell (2 atoms): 10 s on 32 vCPUs (AMD EPYC).", "r²SCAN band edges, in the primitive cell, 2 runs (2 atoms): 6 to 20 s each on 32 vCPUs (AMD EPYC).", "HSE06 relaxation, in the main cell, 6 runs: 16 to 20 s each on one H100.", "r²SCAN single point, in the main cell on 2×2×2 k-points: 239 s on 32 vCPUs (AMD EPYC).", "r²SCAN single point, in the main cell on 2×2×2 k-points, 6 runs: 11 s each on one H100.", "r²SCAN single point, in the main cell, 3 runs: 5 s each on one H100.", "r²SCAN relaxation, in the large cell, 2 runs: 14 to 24 s each on one H100."]}